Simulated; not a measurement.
{"property": "local vibrational modes of a defect", "host": "germanium", "formula": "Ge", "defect": "C on a site of Ge paired with S on a site of Ge", "symbol": "C_Ge–S_Ge", "charge": "0", "space_group_of_the_host": "Fd-3m", "series": ["Local modes of C on a site of Ge paired with another defect, in germanium", "Local modes of C_Ge–S_Ge in germanium, by charge", "Local modes of C_Ge–S_Ge(0) across hosts"], "method": "Every value is calculated by DFT, and not measured, in the plane-wave PAW program VASP 6.6.1, and is in the meta-GGA r²SCAN unless it's under another method's name. The cell has 64 sites, on the measured lattice (at 298 K, doi:10.1107/S0021889875010965), with a shifted 2×2×2 k-mesh, a cutoff of 500 eV and the PAW files C_GW_new, Ge_d and S_GW. Each run began with a rough one in PBEsol. The form and spin that it starts from were the lowest at this charge in HSE06, in a search of many sites, shapes and spins in our DFT code, on an earlier build, in which this charge is stable for some Fermi levels. That leaves out states whose carrier spreads into the host's bands. Such a search misses a lower form in about 4% of cases. r²SCAN relaxed that start, and moved each light atom (C#2 and S#1) by ±0.02 Å along three axes. The other force constants began as the perfect supercell's in r²SCAN, with guessed springs for new bonds. Those that a local mode needs were then calculated, by further moves along it, until at least 95% of it lay along calculated moves. That analysis is by our own code. To compare methods, r²SCAN, the screened hybrid HSE06 and the GGAs PBEsol and RPBE were each set to relax the defect in a cell of 64 sites with one k-point, and to move it there along the highest of those modes, up to three (only the highest of a degenerate set), allowing for a small change in their shape. All keep that one lattice. Each method's own would change its values. There is no dispersion term, spin–orbit coupling, temperature or zero-point expansion of the lattice.", "lab_check": "For modes of heavier atoms, r²SCAN passed a check against 45 measured lines in semiconductors, with none in an oxide. It found no mode for one. Its harmonic values of the rest were 2.0% off on average and 9% at worst, and its changes between defects in one host were 8% off, with the right sign in 269 of the 270 that were over 3%. HSE06 was about 2% off, and PBEsol and RPBE 3 to 4% too low. Over both H and heavier atoms, 45 isotope shifts were 4.6% off. Most of the measured lines were read in abstracts, reviews and tables, and no mode in a gap of the host's bands was among them.", "known_error": "No larger cell was tried in this host. In silicon, a cell of this size with this k-mesh mostly gave wavenumbers up to 3% lower than one of 216 sites, and another structure for H beside Pt or Ag. Harder PAW files at 950 eV changed 115 defects' modes by 0.5% on average and 7% at most. Moving every atom changed three defects' by at most 0.2%. A mode near a band's edge can count as local in one cell and not in another, and one can be missed if it's weakly localised, above all in a gap, or if it lies mostly on a displaced neighbour. Under 1,000 cm⁻¹ HSE06's values, which come from its forces, are now and then rough. ", "definitions": "A local mode here lies outside the perfect crystal's phonon bands (over 1% above their top, or in a gap and 2.5% clear of them), and has at least 30% of its kinetic energy on the light atoms and their neighbours. The defect's other atoms may have modes of their own, which are given apart, and only where they were calculated and lie over 2% above the bands. The point group is that of the atoms within about 3 Å of the defect, to 0.05 Å. Modes that it makes degenerate are given as one, at their mean, since the cell's shape and its k-points can split them, and can lower the point group too. Wavenumbers are harmonic unless they're called anharmonic, and are for each element's commonest isotope. Whether a mode shows in infrared absorption or Raman scattering isn't calculated. A light atom's force constants and own wavenumbers are with every other atom held, along its three principal axes, and aren't lines of a spectrum. Its quartiles are those of the wavenumbers among which its kinetic energy along that axis is shared once all atoms move. Inside the host's bands these are rough, since they rest mostly on the perfect crystal's force constants, and are no sharp lines. A small v is a vacancy.", "notes": ["HSE06 has no value for a mode that may mix strongly with others in that method, or that it found unstable."], "structure_in_r²SCAN": {"shape": "One S lies on a 4-fold site of Ge, with 3 Ge at 2.41 Å. One C lies 0.64 Å from a 4-fold site of Ge, with 3 Ge at 1.95 Å. Those two atoms are 3.26 Å apart.", "point_group": "C3v", "atoms_Å": {"S#1": "0.000 0.000 0.000", "C#2": "1.884 1.885 -1.885", "Ge#3": "2.796 2.796 -0.424", "Ge#4": "2.796 0.424 -2.796", "Ge#5": "0.423 2.797 -2.796", "Ge#6": "1.445 -1.363 1.364", "Ge#7": "-1.363 -1.363 -1.445", "Ge#8": "-1.363 1.445 1.363"}, "largest_force_left_eV/Å": 0.008}, "electrons_in_r²SCAN": {"net_spin_μB": 0, "least_gap_within_one_spin_at_the_k_point_eV": 0.26, "energies_of_other_net_spins_above_it_unrelaxed_with_64_sites_and_one_k_point_eV": {"2 μB": 0.39}}, "top_of_the_host's_phonon_bands_in_r²SCAN": "297 cm⁻¹, from the force constants of a perfect cell of 216 sites.", "local_modes": [{"r²SCAN_wavenumber_cm⁻¹": 680, "degeneracy": 2, "split_in_this_cell_into_cm⁻¹": [680, 680], "lies": "129% above the host's phonon bands", "shares_of_its_kinetic_energy": {"C#2": 0.93, "Ge#3": 0.02, "Ge#4": 0.02, "Ge#5": 0.02}, "isotopes_in_r²SCAN": [{"change": "¹³C in place of ¹²C at C#2", "wavenumber_cm⁻¹": 655, "shift_cm⁻¹": -24.8}], "by_method_with_64_sites_and_one_k_point_cm⁻¹": {"r²SCAN": 693, "HSE06": 718, "PBEsol": 678, "RPBE": 685}, "methods'_range_as_%_of_their_mean": 5.9}, {"r²SCAN_wavenumber_cm⁻¹": 300, "degeneracy": 1, "lies": "1% above the host's phonon bands", "shares_of_its_kinetic_energy": {"C#2": 0.28, "Ge#3": 0.13, "Ge#4": 0.13, "Ge#5": 0.13}, "moves_for_a_longest_of_1": {"S#1": "0.04 0.04 -0.04", "C#2": "-0.58 -0.58 0.58", "Ge#3": "0.15 0.16 0.16", "Ge#4": "0.16 -0.16 -0.16", "Ge#5": "-0.16 0.16 -0.15"}, "changes_of_bonds_with_those_moves": {"C#2–Ge#3": 0.37, "C#2–Ge#5": 0.37, "C#2–Ge#4": 0.37}, "direction_of_C#2's_move": "0° from a ⟨111⟩ direction", "isotopes_in_r²SCAN": [{"change": "¹³C in place of ¹²C at C#2", "no_value": "It then mixes with other modes, or no longer counts as local."}], "by_method_with_64_sites_and_one_k_point_cm⁻¹": {"r²SCAN": 317, "PBEsol": 296, "RPBE": 297}, "methods'_range_as_%_of_their_mean": 6.9}], "light_atoms_in_r²SCAN": [{"atom": "C#2", "neighbours_Å": {"Ge#3": 1.948, "Ge#5": 1.948, "Ge#4": 1.948}, "principal_axes": [{"axis": "0.52 0.29 0.81", "force_constant_eV/Å²": 19.0, "own_wavenumber_cm⁻¹": 656, "quartiles_cm⁻¹": [680, 680, 680]}, {"axis": "0.63 -0.76 -0.13", "force_constant_eV/Å²": 19.0, "own_wavenumber_cm⁻¹": 656, "quartiles_cm⁻¹": [680, 680, 680]}, {"axis": "0.58 0.58 -0.58", "force_constant_eV/Å²": 2.81, "own_wavenumber_cm⁻¹": 252, "quartiles_cm⁻¹": [200, 270, 300]}]}, {"atom": "S#1", "neighbours_Å": {"Ge#7": 2.41, "Ge#6": 2.41, "Ge#8": 2.41}, "principal_axes": [{"axis": "0.81 -0.44 0.37", "force_constant_eV/Å²": 7.0, "own_wavenumber_cm⁻¹": 244, "quartiles_cm⁻¹": [230, 260, 280]}, {"axis": "0.04 0.69 0.72", "force_constant_eV/Å²": 6.99, "own_wavenumber_cm⁻¹": 244, "quartiles_cm⁻¹": [230, 260, 280]}, {"axis": "0.58 0.58 -0.58", "force_constant_eV/Å²": 4.15, "own_wavenumber_cm⁻¹": 188, "quartiles_cm⁻¹": [140, 200, 220]}]}], "bonds_by_method_with_64_sites_and_one_k_point_Å": {"mean from C#2 to Ge#3, Ge#5 and Ge#4": {"r²SCAN": 1.947, "HSE06": 1.934, "PBEsol": 1.947, "RPBE": 1.949}, "mean from S#1 to Ge#7, Ge#6 and Ge#8": {"r²SCAN": 2.405, "HSE06": 2.395, "PBEsol": 2.408, "RPBE": 2.413}}, "host_crystal": {"primitive_cell_Å": ["0.0000 2.8289 -2.8289", "-2.8285 -2.8288 0.0000", "0.0000 2.8289 2.8289"], "supercell_matrices": {"64 sites": [[2, 4, 2], [2, 0, 2], [2, 0, -2]]}}, "run_times": ["r²SCAN relaxation, force constants and local modes, in VASP, in the small cell, on a 2×2×2 k-mesh (64 atoms): 11,457 s on 32 vCPUs (Intel Xeon).", "r²SCAN relaxation and displacements, in VASP, in the small cell (64 atoms): 1,224 s on 16 vCPUs (Intel Xeon).", "HSE06 relaxation and displacements, in VASP, in the small cell (64 atoms): 3,953 s on 32 vCPUs (Intel Xeon).", "PBEsol relaxation and displacements, in VASP, in the small cell (64 atoms): 758 s on 16 vCPUs (AMD EPYC).", "RPBE relaxation and displacements, in VASP, in the small cell (64 atoms): 606 s on 16 vCPUs (AMD EPYC).", "r²SCAN single point at another spin, in VASP, in the small cell (64 atoms): 131 s on 32 vCPUs (AMD EPYC)."]}